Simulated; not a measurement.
{"formula": "LaScAu4In2", "space_group": "R-3m", "property": "orbital make-up of the electronic states", "method": {"name": "r²SCAN, with Löwdin's projections of the states", "program": "our DFT code", "known_error": "In our tests on 61 crystals, our DFT code and VASP agreed within 0.05 eV on a centre and 1 point on a share nine times in ten, but another choice of orbitals often changes a share by 10 to 60% of itself, and typically moves a centre by 0.1 eV, or by 0.3 for an early metal's d and 0.7 for a metal's p."}, "notes": ["Our DFT code projects the states on free atoms' orbitals, made orthogonal by Löwdin's method, and our own script averages over energy, so counts and shares are approximate.", "A shell's centre is the mean energy of the middle 80% of its filled states, over all its element's atoms, and its marks are the means around their 10% and 90% points. Its count includes its share of the bonds, so a formally empty shell has one too.", "Energies are from the Fermi level, and states are counted down to −12 eV, or −17 for La 5d, Sc 3d, In 5s and In 5p. A shell may have gaps between its marks, so its centre is a mean and needn't be a level. Weight in a distant band can pull a mark far out, and the centre too.", "Densities of states are of both spins, and are converged to about 5%, except beside narrow peaks and in dips. Those at the Fermi level are averaged over about 0.1 eV, so beside a steep edge they take in its tail.", "The rest of the states lies in shells that aren't named, such as most elements' outer s, or in no orbital, as between the atoms. Most metals' empty p shells aren't projected on, so their neighbours' counts and shares take in part of that weight.", "The d shells of La and Sc are wide enough to take in part of the neighbours' states, so their weight in the filled states and at the Fermi level can be too high.", "The f shell of La is empty in the free atom, so its count is mixed in from other states, and its weight in the filled states and at the Fermi level depends much on the projection.", "These states are calculated without spin–orbit coupling, which would split Au 5d and In 5p."], "structure": {"cell": {"a": 4.81, "c": 25.669}, "sites": [["La", "3a", 0, 0, 0], ["Sc", "3b", 0, 0, 0.5], ["Au", "6c", 0, 0, 0.1343], ["Au", "6c", 0, 0, 0.3912], ["In", "6c", 0, 0, 0.2463]], "relaxed_in": "r²SCAN", "starting_structure": "a calculated one from the Alexandria database"}, "values": {"filled_shells": {"La 5d": {"electrons_per_atom": 2.3, "centre_eV": -2.6, "lower_mark_eV": -6.2, "upper_mark_eV": -0.3}, "La 4f": {"electrons_per_atom": 0.2, "centre_eV": -2.33, "lower_mark_eV": -5.3, "upper_mark_eV": -0.2}, "Sc 3d": {"electrons_per_atom": 1.9, "centre_eV": -2.72, "lower_mark_eV": -6.1, "upper_mark_eV": -0.2}, "Au 5d": {"electrons_per_atom": 9.6, "centre_eV": -4.89, "lower_mark_eV": -5.8, "upper_mark_eV": -3.8}, "In 5s": {"electrons_per_atom": 1.3, "centre_eV": -5.84, "lower_mark_eV": -8.2, "upper_mark_eV": -1.6}, "In 5p": {"electrons_per_atom": 2.4, "centre_eV": -3.04, "lower_mark_eV": -6.3, "upper_mark_eV": -0.4}}, "states_at_the_fermi_level_per_eV_per_atom": 0.49, "mean_states_per_eV_per_atom_in_ranges_from_the_fermi_level": {"−1.5 to 0 eV": 0.43, "−0.3 to 0 eV": 0.48, "0 to 0.3 eV": 0.42, "0 to 1.5 eV": 0.44}, "shares_at_the_fermi_level_percent": {"In 5p": 28, "La 5d": 23, "Sc 3d": 21, "Au 5d": 10, "La 4f": 2, "In 5s": 2, "the rest": 14}, "states_at_the_fermi_level_per_eV_per_atom_of_its_element": {"La 5d": 0.89, "La 4f": 0.092, "Sc 3d": 0.84, "Au 5d": 0.094, "In 5s": 0.034, "In 5p": 0.55}}, "ground_state": {"method": "r²SCAN", "program": "our DFT code", "energy_above_hull_meV_per_atom": 36, "magnetic_order": "none"}, "notes_on_the_results": {"notes": ["Within 1.5 eV of the Fermi level the density of states, per eV and atom and averaged over about 0.1 eV, is highest (0.69) at the upper end of that range. Within 1.5 eV of the Fermi level it is lowest (0.29) at +0.45 eV."]}, "run_times": {"this_property": ["Our DFT code, r²SCAN single point with density of states (8 atoms, 9×9×9 k-mesh, 16×16×16 k-mesh for the density of states): 33 s on 16 vCPUs (AMD EPYC)."]}}